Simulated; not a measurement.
{"material": "amorphous Ga₀.₉Y₀.₁O₁.₂₉N₀.₁₄ on GaN", "family": "amorphous insulators on GaN and silicon carbide", "design": {"channel": "GaN", "host": "Ga", "guest": "Y", "share": 0.1, "nitrogen": 0.1}, "what": "one cell of amorphous Ga₀.₉Y₀.₁O₁.₂₉N₀.₁₄", "formula": "Ga44Y5N7O63", "method": "Quenched from the melt with the learned potential PET-MAD, which also gave the vibrations, and relaxed with its cell in r²SCAN (our DFT code). The gap with vibrations is from one snapshot, so its difference from the gap at rest is noisy. A gap is at Γ. It passes over one filled level for every 20 anions, and up to as many empty ones that are spread over fewer than ten atoms. The optical permittivity is from r²SCAN in VASP.", "check_against_measurements": {"summary": "Barriers for holes were compared with 18 photoemission values from three groups, mostly of simple oxides on GaN. A change of insulator within one group's values was 0.63 eV off, against 1.03 eV for predicting no change, but among the metal oxides alone it was hardly better than predicting no change. Barriers for electrons failed the same check (1.6 eV off, no better than no change), and oxynitrides, the interface's own dipole and the other properties are unchecked.", "properties": {"barrier for holes": {"bar": "missed, with an error in a change of 0.63 eV, where 0.5 was allowed and predicting no change gives 1.03", "least_change_taken_as_resolved": "0.65 eV"}}, "failed": {"barrier for electrons": "an error in a change of 1.63 eV, against a bar of 0.50 and 1.60 for predicting no change"}}, "known_limit": "Against 12 measured cases on GaN and SiC, ten of this method's conduction edges were within about 0.8 eV, as often high as low. MgO's was about 3 eV too low, and that of an oxide of Al and Ti 1.5 eV too high. So a change in the barrier for electrons between insulators was no better than predicting none.", "caveats": ["By our own rule, a cell is partly crystallised if its cations' strongest Bragg peak is over half a perfect crystal's. Glassy ones have 0.15 to 0.4 of it, and some lie between.", "The hybrid's gaps of these glasses can miss those of real films by about 2 eV either way. Silica's is 9.9 eV against a measured 8.9 (Afanas'ev and Stesmans, 2000), and MgO's barriers on GaN are 2.3 eV for holes and 0.1 for electrons, against a measured 1.2 and 2.8 (Supardan and colleagues, 2019)."], "quench_ps": 15.0, "partly_crystallised": false, "density_g_cm3": 5.143, "optical_permittivity_zz": 3.664, "gap_ev": {"r2scan": 2.848, "hse06": 3.968, "dielectric_dependent_pbe0": 4.915, "dielectric_dependent_pbe0_with_vibrations": 4.718}, "cations": {"Ga": {"anions_around": 4.364, "median_bond_angstrom": 1.886}, "Y": {"anions_around": 7.4, "median_bond_angstrom": 2.351}}, "largest_force_left_ev_angstrom": 0.04, "structure_from_learned_potential": {"lattice_angstrom": [[11.441, 0.0, 0.0], [0.0, 11.441, 0.0], [0.0, 0.0, 11.441]], "sites_fractional": [["O", 0.0997, 0.0557, 0.9319], ["O", 0.2613, 0.924, 0.4421], ["N", 0.7118, 0.6391, 0.1131], ["O", 0.442, 0.7666, 0.5148], ["O", 0.1233, 0.7059, 0.5538], ["O", 0.509, 0.5833, 0.6736], ["O", 0.0162, 0.2692, 0.0852], ["Ga", 0.7648, 0.5349, 0.9942], ["Y", 0.6474, 0.5417, 0.3146], ["O", 0.0786, 0.6122, 0.1557], ["O", 0.2374, 0.2844, 0.9886], ["N", 0.8144, 0.8567, 0.286], ["O", 0.594, 0.8749, 0.1344], ["N", 0.4508, 0.7067, 0.0262], ["Ga", 0.2362, 0.4084, 0.8846], ["O", 0.8564, 0.9523, 0.8605], ["Ga", 0.8879, 0.9554, 0.5724], ["Ga", 0.9755, 0.049, 0.8187], ["Y", 0.2204, 0.9918, 0.2561], ["Ga", 0.6002, 0.2816, 0.6009], ["O", 0.0432, 0.9254, 0.4693], ["Ga", 0.6205, 0.7493, 0.023], ["Ga", 0.3521, 0.5781, 0.7211], ["Ga", 0.0501, 0.6006, 0.8766], ["Ga", 0.6011, 0.2088, 0.3094], ["Y", 0.324, 0.2913, 0.1714], ["Ga", 0.2333, 0.9886, 0.9909], ["O", 0.4906, 0.5061, 0.4267], ["O", 0.1487, 0.7156, 0.9482], ["Ga", 0.0637, 0.2556, 0.6613], ["Ga", 0.4525, 0.7837, 0.1783], ["Ga", 0.1758, 0.5656, 0.2773], ["O", 0.4044, 0.9106, 0.2646], ["O", 0.716, 0.791, 0.9018], ["Ga", 0.8275, 0.1954, 0.4488], ["Y", 0.3971, 0.9218, 0.7277], ["Ga", 0.1561, 0.7912, 0.4233], ["O", 0.8085, 0.4333, 0.422], ["O", 0.1933, 0.4291, 0.1952], ["N", 0.1898, 0.162, 0.5766], ["Ga", 0.6806, 0.9475, 0.2674], ["O", 0.7628, 0.3686, 0.039], ["Ga", 0.0589, 0.443, 0.1034], ["N", 0.6175, 0.4963, 0.9124], ["O", 0.2075, 0.3196, 0.751], ["Ga", 0.5996, 0.356, 0.0137], ["O", 0.5761, 0.9969, 0.8873], ["O", 0.9387, 0.536, 0.615], ["O", 0.9973, 0.0297, 0.6623], ["Ga", 0.1839, 0.2672, 0.4448], ["Ga", 0.3836, 0.4189, 0.5034], ["O", 0.605, 0.9362, 0.4104], ["Ga", 0.6373, 0.5232, 0.7525], ["Ga", 0.4346, 0.9134, 0.4349], ["O", 0.6921, 0.4077, 0.6485], ["O", 0.0002, 0.2157, 0.8124], ["O", 0.4697, 0.4194, 0.0945], ["O", 0.6673, 0.0942, 0.2075], ["Ga", 0.3127, 0.7373, 0.9263], ["O", 0.135, 0.5851, 0.7385], ["O", 0.4376, 0.312, 0.6127], ["Ga", 0.1474, 0.0027, 0.5701], ["Ga", 0.93, 0.5083, 0.3492], ["O", 0.9358, 0.7963, 0.0645], ["O", 0.6599, 0.3511, 0.2509], ["O", 0.3168, 0.7342, 0.7572], ["O", 0.0786, 0.8169, 0.2818], ["Ga", 0.3138, 0.2174, 0.6791], ["Ga", 0.114, 0.5349, 0.572], ["O", 0.0747, 0.5404, 0.4003], ["O", 0.3804, 0.1181, 0.7835], ["O", 0.2694, 0.6763, 0.3446], ["O", 0.7396, 0.9785, 0.6427], ["O", 0.0237, 0.0269, 0.2096], ["Ga", 0.0943, 0.2211, 0.949], ["O", 0.8986, 0.2616, 0.5817], ["Ga", 0.8803, 0.7916, 0.91], ["O", 0.8832, 0.2326, 0.2955], ["Ga", 0.5336, 0.1421, 0.8333], ["O", 0.2079, 0.8745, 0.1045], ["O", 0.8899, 0.6063, 0.9176], ["Ga", 0.879, 0.6771, 0.6658], ["O", 0.6616, 0.6737, 0.4681], ["O", 0.5417, 0.2129, 0.9784], ["O", 0.3067, 0.0861, 0.0999], ["Ga", 0.4175, 0.6502, 0.4079], ["O", 0.8413, 0.6383, 0.3178], ["Ga", 0.7842, 0.7591, 0.4186], ["O", 0.8584, 0.0381, 0.434], ["O", 0.2008, 0.9096, 0.6889], ["Ga", 0.8089, 0.333, 0.1903], ["O", 0.9231, 0.449, 0.1974], ["Ga", 0.622, 0.0405, 0.5456], ["O", 0.8681, 0.7924, 0.5507], ["O", 0.3396, 0.9029, 0.9134], ["N", 0.3427, 0.5271, 0.877], ["O", 0.4601, 0.1813, 0.2436], ["O", 0.9791, 0.7522, 0.7743], ["O", 0.2899, 0.5276, 0.5781], ["O", 0.0836, 0.4551, 0.9435], ["Ga", 0.8343, 0.7303, 0.176], ["Ga", 0.0183, 0.1831, 0.2215], ["Ga", 0.957, 0.9367, 0.324], ["Ga", 0.84, 0.4142, 0.5788], ["O", 0.0967, 0.3701, 0.5436], ["Ga", 0.1524, 0.7552, 0.7061], ["O", 0.31, 0.3438, 0.386], ["N", 0.6572, 0.1944, 0.4676], ["Ga", 0.6878, 0.9199, 0.7953], ["O", 0.5694, 0.8373, 0.7086], ["O", 0.1596, 0.1915, 0.3017], ["Y", 0.5055, 0.055, 0.0932], ["Ga", 0.4636, 0.542, 0.9855], ["Ga", 0.5855, 0.7153, 0.6068], ["O", 0.7268, 0.6483, 0.7005], ["O", 0.623, 0.1696, 0.7087], ["Ga", 0.0917, 0.7655, 0.1079], ["O", 0.46, 0.0178, 0.5613], ["O", 0.5076, 0.673, 0.2755]]}, "structure_after_r2scan": {"lattice_angstrom": [[11.264, -0.124, 0.069], [-0.124, 11.741, -0.141], [0.069, -0.141, 11.28]], "sites_fractional": [["O", 0.1007, 0.0574, 0.9312], ["O", 0.26, 0.924, 0.4438], ["N", 0.7112, 0.638, 0.112], ["O", 0.4396, 0.7714, 0.5198], ["O", 0.1195, 0.7052, 0.5528], ["O", 0.5038, 0.5873, 0.675], ["O", 0.0108, 0.2665, 0.0878], ["Ga", 0.7663, 0.5349, 0.9907], ["Y", 0.6445, 0.5406, 0.3086], ["O", 0.0845, 0.6109, 0.1553], ["O", 0.2371, 0.2818, 0.9928], ["N", 0.8122, 0.8551, 0.2855], ["O", 0.595, 0.8738, 0.1321], ["N", 0.4488, 0.706, 0.0259], ["Ga", 0.2396, 0.3997, 0.8874], ["O", 0.858, 0.9492, 0.8632], ["Ga", 0.8859, 0.9551, 0.571], ["Ga", 0.9746, 0.0488, 0.8197], ["Y", 0.2222, 0.9936, 0.2568], ["Ga", 0.5988, 0.282, 0.5996], ["O", 0.0396, 0.9209, 0.4694], ["Ga", 0.6223, 0.7453, 0.0239], ["Ga", 0.3421, 0.5806, 0.7246], ["Ga", 0.0568, 0.5923, 0.8821], ["Ga", 0.6044, 0.2067, 0.3065], ["Y", 0.3279, 0.2896, 0.1747], ["Ga", 0.2335, 0.9915, 0.9894], ["O", 0.4867, 0.5103, 0.4226], ["O", 0.1514, 0.7126, 0.9501], ["Ga", 0.0625, 0.2542, 0.6626], ["Ga", 0.453, 0.7833, 0.1814], ["Ga", 0.1806, 0.5655, 0.2768], ["O", 0.4041, 0.91, 0.2651], ["O", 0.7178, 0.7905, 0.9017], ["Ga", 0.8278, 0.1923, 0.4483], ["Y", 0.3957, 0.9202, 0.7234], ["Ga", 0.1549, 0.7914, 0.4235], ["O", 0.8018, 0.4417, 0.4208], ["O", 0.1989, 0.43, 0.1952], ["N", 0.1872, 0.1595, 0.5744], ["Ga", 0.6813, 0.947, 0.2658], ["O", 0.7639, 0.3737, 0.0345], ["Ga", 0.0622, 0.4399, 0.1059], ["N", 0.6159, 0.4967, 0.9114], ["O", 0.2067, 0.3104, 0.7542], ["Ga", 0.5977, 0.3599, 0.012], ["O", 0.5841, 0.0063, 0.8918], ["O", 0.9378, 0.5377, 0.6116], ["O", 0.9969, 0.0307, 0.6618], ["Ga", 0.1855, 0.2648, 0.4455], ["Ga", 0.3842, 0.421, 0.505], ["O", 0.6065, 0.9381, 0.4124], ["Ga", 0.6319, 0.5248, 0.75], ["Ga", 0.4359, 0.9118, 0.4361], ["O", 0.6896, 0.407, 0.6503], ["O", 0.9955, 0.2115, 0.8153], ["O", 0.4694, 0.4255, 0.0976], ["O", 0.6706, 0.0897, 0.2067], ["Ga", 0.3152, 0.7506, 0.9313], ["O", 0.1355, 0.5854, 0.7374], ["O", 0.4359, 0.3144, 0.6125], ["Ga", 0.1475, 0.0013, 0.5708], ["Ga", 0.9273, 0.5147, 0.3493], ["O", 0.9394, 0.7932, 0.0637], ["O", 0.6598, 0.347, 0.2463], ["O", 0.3134, 0.7355, 0.7613], ["O", 0.08, 0.8175, 0.2791], ["Ga", 0.3147, 0.2122, 0.6778], ["Ga", 0.1128, 0.5335, 0.5699], ["O", 0.0766, 0.5337, 0.4001], ["O", 0.3785, 0.1154, 0.7826], ["O", 0.2702, 0.6796, 0.3452], ["O", 0.7388, 0.9831, 0.6459], ["O", 0.024, 0.0257, 0.2092], ["Ga", 0.0928, 0.2188, 0.95], ["O", 0.8969, 0.2669, 0.5801], ["Ga", 0.8842, 0.791, 0.908], ["O", 0.8822, 0.2349, 0.2946], ["Ga", 0.5335, 0.1425, 0.8341], ["O", 0.2094, 0.8766, 0.0998], ["O", 0.894, 0.606, 0.9125], ["Ga", 0.8799, 0.6779, 0.6615], ["O", 0.6553, 0.6747, 0.4665], ["O", 0.5392, 0.2167, 0.9803], ["O", 0.3079, 0.0861, 0.1008], ["Ga", 0.4184, 0.653, 0.4125], ["O", 0.8453, 0.643, 0.3179], ["Ga", 0.7792, 0.7609, 0.4178], ["O", 0.8619, 0.0405, 0.4335], ["O", 0.1984, 0.9085, 0.6891], ["Ga", 0.8124, 0.3318, 0.1848], ["O", 0.9229, 0.4508, 0.1969], ["Ga", 0.622, 0.0463, 0.5503], ["O", 0.8605, 0.7948, 0.5539], ["O", 0.348, 0.9089, 0.9154], ["N", 0.344, 0.517, 0.8736], ["O", 0.4607, 0.1776, 0.2427], ["O", 0.9801, 0.7578, 0.7693], ["O", 0.2888, 0.5313, 0.5735], ["O", 0.0842, 0.45, 0.9443], ["Ga", 0.8347, 0.7294, 0.1757], ["Ga", 0.0167, 0.1786, 0.2213], ["Ga", 0.9567, 0.9349, 0.3223], ["Ga", 0.8384, 0.4151, 0.5756], ["O", 0.102, 0.3682, 0.5477], ["Ga", 0.1477, 0.7565, 0.7074], ["O", 0.3156, 0.3386, 0.3865], ["N", 0.6568, 0.1933, 0.4663], ["Ga", 0.691, 0.9207, 0.8003], ["O", 0.5697, 0.8377, 0.7152], ["O", 0.1608, 0.191, 0.2989], ["Y", 0.5087, 0.053, 0.0895], ["Ga", 0.4603, 0.5428, 0.9859], ["Ga", 0.5859, 0.7159, 0.6124], ["O", 0.7252, 0.6469, 0.6989], ["O", 0.6187, 0.1695, 0.7027], ["Ga", 0.0954, 0.7624, 0.1108], ["O", 0.4579, 0.0183, 0.5631], ["O", 0.5082, 0.6758, 0.2759]]}, "run_times": ["r²SCAN and HSE06 on the channel's crystal in our DFT code (4 atoms): 11 s on 16 vCPUs (Intel Xeon).", "melt, quench and vibrations of the glass with PET-MAD, 6 runs (119 atoms): 2,063 to 3,114 s each on 4 vCPUs (AMD EPYC).", "r²SCAN relaxation of the glass in our DFT code, 6 runs (119 atoms): 244 to 648 s each on 16 vCPUs (Intel Xeon).", "levels of the glass in our DFT code, once with HSE06 and twice with dielectric-dependent PBE0, 6 runs (119 atoms): 579 to 1,473 s each on 16 vCPUs (Intel Xeon).", "melt and quench of the insulator on the channel with PET-MAD, 10 runs (303 atoms): 1,064 to 2,178 s each on 16 vCPUs (AMD EPYC).", "r²SCAN relaxation of the stack in our DFT code, 10 runs (393 atoms): 365 to 1,041 s each on 16 vCPUs (Intel Xeon)."]}